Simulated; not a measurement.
{"formula": "BaF2", "space_group": "Fm-3m", "property": "band gap", "method": {"name": "HSE06, without phonons or spin–orbit coupling, but for the values that name the coupling", "program": "dft"}, "notes": ["HSE06's band edges were sought on its k-mesh, at points where the ground state's bands lie at or near their edges, and where its own levels pointed to a narrower gap. So a place that symmetry doesn't fix is usually taken from those bands, and is only rough.", "Coordinates of k are in the reciprocal axes of the conventional cell."], "values": {"band_gap_eV": 8.76, "gap_type": "indirect", "valence_top_at": "near k = (0.47, 0.47, 0)", "conduction_bottom_at": "Γ", "least_direct_gap_eV": 8.87, "least_direct_gap_at": "Γ", "band_gap_with_spin_orbit_eV": 8.75}, "measured": ["The measured band gap is 10.6 eV, at 298 K, by two-photon absorption, taken here to be of the form with space group Fm-3m (Tsujibayashi et al., Applied Physics Letters, 2002).", "Another published value of the band gap is 11 eV, at an unstated temperature, taken here to be of the form with space group Fm-3m (quoted by Foster et al., Physical Review B, 2009).", "The measured least direct gap is 11 eV, at an unstated temperature, from reflectance spectra (quoted by Cadelano and Cappellini, arXiv:1107.5962, 2011).", "A measured gap includes the effects of vibrations and of spin–orbit coupling, which usually narrow it, and an optical one is lower again by the exciton's binding. Where the gap is indirect, a value that isn't said to be direct or indirect may be the lowest direct gap.", "Measured: band gap 10.59 eV (fluorite, low temperature).", "Measured: band gap 10.5 eV.", "Measured: smallest direct gap 11.0 eV (fluorite, single crystal, Γ15-Γ1 interband transition, above exciton peak, reflection spectra).", "Measured: smallest direct gap 11.0 eV (far-UV reflectance)."], "structure": {"cell": {"a": 6.195}, "sites": [["Ba", "4a", 0, 0, 0], ["F", "8c", 0.25, 0.25, 0.25]], "relaxed_in": "r²SCAN", "starting_structure": "a calculated one from the Open Quantum Materials Database"}, "ground_state": {"method": "r²SCAN", "program": "dft", "energy_above_hull_meV_per_atom": 0, "band_gap_eV": 7.41, "magnetic_order": "none"}, "notes_on_the_results": {"notes": ["The gap with spin–orbit coupling is HSE06's, less the 0.01 eV that the coupling takes from the gap in r²SCAN on this structure.", "The remaining notes are on the crystal's structure and ground state.", "The crystal's relaxation began in space group C2/m with 3 atoms in the primitive cell, and ended within 0.03 Å of the higher symmetry of space group Fm-3m."], "on_the_method": {"known_error": "In our tests on 19 halides to which it gave over 6 eV, HSE06 was 2 eV narrower than the measured gap on average."}}, "run_times": {"this_property": ["HSE06 single point with band energies (3 atoms, 75 k-points, bands at 8 k-points): 6 s on 16 vCPUs (AMD EPYC).", "r²SCAN+SOC single point with band energies (3 atoms, 144 k-points, with a search for the band edges over many further k-points): 12 s on 4 vCPUs (AMD EPYC).", "Together these used 2.4 vCPU-minutes.", "Of these, the runs added for a study of the band edges with spin–orbit coupling (methods run: r²SCAN+SOC) used 48 vCPU-seconds.", "A calculation may also rest on runs that weren't added for it."]}}